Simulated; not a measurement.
{"formula": "Li2YCl5", "space_group": "Cmcm", "property": "electric field gradients and quadrupole couplings", "method": {"name": "r²SCAN+rVV10", "program": "dft", "known_error": "In our tests on 74 crystals, 83 quadrupole couplings of various elements lay typically 10% from the measured ones, and within 25% four times in five, though small ones can be far off."}, "notes": ["The gradients are for atoms at rest. Vzz is the tensor's principal value of largest size. A coupling is the size of eQVzz/h, for the isotope's tabulated quadrupole moment Q (Stone, IAEA, INDC(NDS)-0833, 2021). A site's number counts its element's sites in the structure's order.", "The remaining notes are on the crystal's structure and ground state.", "The gap of a halide in r²SCAN+rVV10 is typically 25 to 35% too narrow, by our tests."], "structure": {"cell": {"a": 5.11, "b": 12.032, "c": 12.905}, "sites": [["Li", "8f", 0, 0.1442, 0.0382], ["Y", "4c", 0, 0.7952, 0.25], ["Cl", "4c", 0, 0.2413, 0.25], ["Cl", "8f", 0, 0.0417, 0.6208], ["Cl", "8f", 0, 0.3234, 0.5734]], "relaxed_in": "r²SCAN+rVV10", "starting_structure": "a calculated one from the Alexandria database"}, "values": {"sites": {"Li": {"Vzz_1e21_V_per_m2": -0.019, "asymmetry": 0.43, "isotope": "7Li", "quadrupole_coupling_size_MHz": 0.019, "highest_NQR_line_MHz": 0.01}, "Y": {"Vzz_1e21_V_per_m2": -4.93, "asymmetry": 0.8}, "Cl1": {"Vzz_1e21_V_per_m2": 6.05, "asymmetry": 0.2, "Vzz_axis": "along a", "isotope": "35Cl", "quadrupole_coupling_size_MHz": 12.0, "highest_NQR_line_MHz": 6.02}, "Cl2": {"Vzz_1e21_V_per_m2": 4.48, "asymmetry": 0.08, "Vzz_axis": "along its bonds to Li and Y", "isotope": "35Cl", "quadrupole_coupling_size_MHz": 8.86, "highest_NQR_line_MHz": 4.43}, "Cl3": {"Vzz_1e21_V_per_m2": -2.74, "asymmetry": 0.75, "Vzz_axis": "at 14° to its shortest bond (to Li)", "isotope": "35Cl", "quadrupole_coupling_size_MHz": 5.41, "highest_NQR_line_MHz": 2.95}}}, "ground_state": {"method": "r²SCAN+rVV10", "program": "dft", "energy_above_hull_meV_per_atom": 70, "magnetic_order": "none"}, "notes_on_the_results": {"notes": ["By Löwdin's projections, Cl1's p orbital along the axis of Vzz holds 1.75 electrons, and the two across it 1.88 each on average; Cl2's p orbital along the axis of Vzz holds 1.81 electrons, and the two across it 1.90 each on average; Cl3's p orbital along the axis of Vzz holds 1.90 electrons, and the two across it 1.86 each on average. These counts move charge from anions to cations, so they compare only between sites with like neighbours, and to about 0.03 electron. In our tests an imbalance of under 0.2 electron followed the gradient poorly."]}, "run_times": {"this_property": ["r²SCAN+rVV10 single point with electric field gradients (16 atoms, 108 k-points): 9 s on 16 vCPUs (Intel Xeon).", "r²SCAN+rVV10 single point (16 atoms, 108 k-points): 12 s on 16 vCPUs (Intel Xeon).", "Together these used 5.6 vCPU-minutes."]}}